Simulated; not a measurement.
{"formula": "ZrCo2Ni", "space_group": "Cmcm", "property": "orbital make-up of the electronic states", "method": {"name": "r²SCAN, with Löwdin's projections of the states", "program": "our DFT code", "known_error": "In our tests on 61 crystals, our DFT code and VASP agreed within 0.05 eV on a centre and 1 point on a share nine times in ten, but another choice of orbitals often changes a share by 10 to 60% of itself, and typically moves a centre by 0.1 eV, or by 0.3 for an early metal's d and 0.7 for a metal's p."}, "notes": ["Our DFT code projects the states on free atoms' orbitals, made orthogonal by Löwdin's method, and our own script averages over energy, so counts and shares are approximate.", "A shell's centre is the mean energy of the middle 80% of its filled states, over all its element's atoms, and its marks are the means around their 10% and 90% points. Its count includes its share of the bonds, so a formally empty shell has one too.", "Energies are from the Fermi level, and states are counted down to −12 eV, or −17 for Zr 4d. A shell may have gaps between its marks, so its centre is a mean and needn't be a level. Weight in a distant band can pull a mark far out, and the centre too.", "Densities of states are of both spins, and are converged to about 5%, except beside narrow peaks and in dips. Those at the Fermi level are averaged over about 0.1 eV, so beside a steep edge they take in its tail.", "The rest of the states lies in shells that aren't named, such as most elements' outer s, or in no orbital, as between the atoms. Most metals' empty p shells aren't projected on, so their neighbours' counts and shares take in part of that weight.", "The remaining notes are on the crystal's structure and ground state.", "r²SCAN puts the magnetic metals Cr, Fe and Co too low in energy beside many of their compounds, so one that has been made can seem unstable, most of all where that element is among its competing phases.", "r²SCAN can give a metal moments that are too large, or that the real one lacks, and can choose the wrong order."], "structure": {"cell": {"a": 5.04, "b": 9.632, "c": 4.381}, "sites": [["Zr", "4c", 0, 0.1867, 0.25], ["Co", "8g", 0.2541, 0.4308, 0.25], ["Ni", "4c", 0, 0.651, 0.25]], "relaxed_in": "r²SCAN", "starting_structure": "a calculated one from the Open Quantum Materials Database"}, "values": {"filled_shells": {"Zr 4d": {"electrons_per_atom": 3.3, "centre_eV": -2.72, "lower_mark_eV": -4.6, "upper_mark_eV": -0.7}, "Co 3d": {"electrons_per_atom": 7.8, "centre_eV": -2.28, "lower_mark_eV": -4.0, "upper_mark_eV": -0.7}, "Ni 3d": {"electrons_per_atom": 8.8, "centre_eV": -2.1, "lower_mark_eV": -3.6, "upper_mark_eV": -0.9}}, "states_at_the_fermi_level_per_eV_per_atom": 0.67, "mean_states_per_eV_per_atom_in_ranges_from_the_fermi_level": {"−1.5 to 0 eV": 1.38, "−0.3 to 0 eV": 0.74, "0 to 0.3 eV": 0.45, "0 to 1.5 eV": 0.66}, "shares_at_the_fermi_level_percent": {"Co 3d": 61, "Zr 4d": 13, "Ni 3d": 11, "the rest": 15}, "states_at_the_fermi_level_per_eV_per_atom_of_its_element": {"Zr 4d": 0.36, "Co 3d": 0.81, "Ni 3d": 0.3}}, "ground_state": {"method": "r²SCAN", "program": "our DFT code", "energy_above_hull_meV_per_atom": 90, "magnetic_order": "antiferromagnetic"}, "notes_on_the_results": {"notes": ["Within 1.5 eV of the Fermi level the density of states, per eV and atom and averaged over about 0.1 eV, is highest (2.45) at the lower end of that range. Within 1.5 eV of the Fermi level it is lowest (0.35) at +0.25 eV."]}, "run_times": {"this_property": ["Our DFT code, r²SCAN single point with density of states (16 atoms, 224 k-points, 1,365-point k-mesh for the density of states, spin-polarised): 64 s on 16 vCPUs (Intel Xeon)."]}}